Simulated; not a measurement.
{"formula": "RuRhPt6", "space_group": "C2/m", "property": "Mössbauer parameters", "of": {"nucleus": "99Ru"}, "method": {"name": "r²SCAN", "program": "dft", "known_error": "In our tests its isomer shifts missed 11 measured ones by 0.06 mm/s on average, of a range of 1.9."}, "notes": ["The parameters are for atoms at rest. Velocities are for the γ ray of 89.4 keV. The coupling is eQVzz, for the excited level's tabulated quadrupole moment Q of +231 mb (Stone, IAEA, INDC(NDS)-0833, 2021).", "The hyperfine field rests on the calculated magnetic order, leaves out its orbital and dipolar parts, which can be as large, and isn't given as a value. In our tests on two oxides, with parallel spins, it was 0.9 and 2.9 times the measured one.", "The isomer shift is against Ru metal, from the density at the nucleus by a straight line that is fitted to the measured shifts of 11 sites. Four of those are complex ions, which we calculated in salts of our own choice. We haven't compared this nucleus's calculated couplings with measured ones.", "Spin–orbit coupling is left out, which can move the gradients at and beside Pt. In our tests it moved some heavy elements' by next to nothing, and Bi's in Bi₂Se₃ by over half.", "The gradients are those of the magnetic state, whose order, uneven filling of the orbitals or slight distortion can give a site a gradient or an asymmetry that the structure's symmetry forbids.", "The remaining notes are on the crystal's structure and ground state.", "The magnetic orders were compared without spin–orbit coupling, which is strong on Ru, and can change which is lowest.", "r²SCAN can give a metal moments that are too large, or that the real one lacks, and can choose the wrong order."], "values": {"sites": {"Ru": {"isomer_shift_mm_per_s": -0.4, "quadrupole_coupling_mm_per_s": -0.06, "Vzz_1e21_V_per_m2": -0.72, "asymmetry": 0.64, "Vzz_axis": "along b", "contact_hyperfine_field_T": null}}}, "structure": {"cell": {"a": 8.772, "b": 3.899, "c": 7.795, "beta": 116.42}, "sites": [["Ru", "2a", 0, 0, 0], ["Rh", "2c", 0, 0, 0.5], ["Pt", "4i", 0.2498, 0, 0.8756], ["Pt", "4i", 0.2505, 0, 0.3746], ["Pt", "4i", 0.4989, 0, 0.7529]], "relaxed_in": "r²SCAN", "starting_structure": "a calculated one from the Alexandria database"}, "ground_state": {"method": "r²SCAN", "program": "dft", "energy_above_hull_meV_per_atom": 16, "magnetic_order": "ferromagnetic"}, "notes_on_the_results": {"notes": ["At Ru the calculation gives a contact hyperfine field of −26.1 T, counted as positive along the crystal's net spin moment.", "By Löwdin's projections, Ru's d orbitals hold 7.16 electrons, and dxy + dx²−y² − (dxz + dyz)/2 − dz² is −0.02, with z along the axis of Vzz. These counts move charge from anions to cations, so they compare only between sites with like neighbours, and to about 0.03 electron. A positive imbalance makes Vzz more positive, but uneven p orbitals, which aren't counted, often outweigh it."]}, "run_times": {"this_property": ["r²SCAN single point with electric field gradients, 2 runs (8 atoms, spin-polarised): 2.3 min (1,728 k-points) and 4.0 min (3,630 k-points) on 16 vCPUs (AMD EPYC).", "r²SCAN single point (8 atoms, 864 k-points, spin-polarised): 68 s on 16 vCPUs (AMD EPYC).", "Together these used 2.0 vCPU-hours."]}}